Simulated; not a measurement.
{"formula": "Ge3(PO4)F3", "space_group": "R3", "property": "surface energy and band edges", "of": {"face": "(1 0 -1 0)", "terminations": ["Ge (out of Ge2O), with F (out of GeF) at 0.30 Å, O at 0.90 Å, half a plane of F at 1.67 Å and PO at 2.34 Å beneath it as cut", "half a plane of F, with Ge (out of GeF) at 1.43 Å, GeO (out of Ge2O) at 1.72 Å and O at 2.22 Å beneath it as cut"]}, "method": {"name": "r²SCAN on a slab, with HSE06 for the band edges that are marked so", "program": "dft", "known_error": "In our tests on ten faces, ionisation energies were on average 0.4 eV off in HSE06 and 0.8 in r²SCAN, and up to 1.1 and 1.7 too low (MgO), and seven faces' affinities 0.3 and 0.4 eV off on average, and up to 0.9 and 1.2; the surface energy is untested."}, "notes": ["The band edges are the crystal's own, and leave out the face's states in the gap, which either side may hold.", "The cut isn't flat, but goes round some atoms.", "The cut breaks 7.6 Ge–F (2.14 Å) bonds per nm², for the two new faces together.", "The slab's two sides differ, so its energy and stress are their means, and any pair of numbers is in the order of the terminations.", "The slab is bare and stoichiometric. A learned potential (PET-OMat) chose its cut and starting positions, from which r²SCAN relaxed it, with its middle held. A reconstruction may have been missed.", "The remaining notes are on the crystal's structure and ground state.", "The gap in r²SCAN is typically 20 to 30% too narrow, by our tests."], "caution": "Some of these results are doubtful; see the notes after them.", "structure": {"cell": {"a": 11.607, "c": 4.557}, "sites": [["Ge", "9b", 0.1005, 0.5391, 0], ["P", "3a", 0, 0, 0.8659], ["O", "3a", 0, 0, 0.529], ["O", "9b", 0.0938, 0.9507, 0.9725], ["F", "9b", 0.1299, 0.3965, 0.0701]], "relaxed_in": "r²SCAN", "starting_structure": "a calculated one from the Open Quantum Materials Database", "slab": {"atoms": 66, "thickness_A": 20.1, "surface_cell": {"a": 4.56, "b": 11.61, "gamma": 90.0}}}, "values": {"mean_surface_energy_J_per_m2": null, "ionisation_energy_eV": [7.51, 7.33], "electron_affinity_eV": [2.68, 2.5], "ionisation_energy_hse06_eV": [7.95, 7.78], "electron_affinity_hse06_eV": [2.37, 2.19], "filled_surface_states_above_valence_top_eV": 0.36, "mean_tensile_surface_stress_averaged_over_directions_N_per_m": -0.3, "outer_atoms_move_out_from_slab_middle_A": [{"Ge": -0.4}, {"F": 0.01}]}, "ground_state": {"method": "r²SCAN", "program": "dft", "energy_above_hull_meV_per_atom": 24, "magnetic_order": "none"}, "notes_on_the_results": {"notes": ["Relaxed in a learned potential, the crystal would itself distort in this face's cell. That may have lowered the surface energy by up to 0.03 J/m², so it isn't given as a value. The slab's free planes may have distorted too, so its other values are less sure.", "The surface energy isn't converged with thickness: a thinner slab gives 0.2 J/m².", "The face is weakly bound and r²SCAN lacks long-range dispersion forces, so its surface energy may be too low.", "The remaining notes are on the crystal's structure and ground state.", "The crystal's relaxation moved far from the starting structure."]}, "run_times": {"this_property": ["The learned potential PET-OMat, first guess at the structure, which DFT may not use (11 atoms): 12 s on 4 vCPUs (AMD EPYC).", "The learned potential PET-OMat, screening and relaxations of candidate slabs, 4 runs (at most 128 atoms): from 2.8 min (1 face) to 7.6 min (13 faces) on 16 vCPUs, summing to 17 min.", "r²SCAN single point, 12 runs: from 17 s (33 atoms, 15 k-points, cell with vacuum) to 4.8 min (66 atoms, 48 k-points, cell with vacuum) on 16 vCPUs, summing to 15 min.", "r²SCAN single point, 6 runs: from 18 s (11 atoms, 81 k-points) to 39 s (22 atoms, 15 k-points, cell with vacuum) on 4 vCPUs (Intel Xeon), summing to 2.4 min.", "r²SCAN relaxation in a fixed cell, 6 runs (cell with vacuum): from 33 s (22 atoms, 12 k-points, 8 steps) to 3.7 min (66 atoms, 8 k-points, 16 steps) on 16 vCPUs (Intel Xeon), summing to 12 min.", "r²SCAN single point with band energies, 3 runs (cell with vacuum): from 89 s (33 atoms, 15 k-points, bands at 29 k-points) to 4.0 min (66 atoms, 10 k-points, bands at 22 k-points) on 16 vCPUs (Intel Xeon), summing to 8.7 min.", "r²SCAN single point with band energies, 2 runs (11 atoms, bands at 1 k-point): 14 s (32 k-points) and 15 s (54 k-points) on 4 vCPUs (Intel Xeon).", "HSE06 single point with band energies (11 atoms, 32 k-points, bands at 2 k-points): 15 s on 16 vCPUs (AMD EPYC).", "HSE06 single point, 2 runs (6 k-points, cell with vacuum): 50 s (22 atoms) and 85 s (44 atoms) on 16 vCPUs (Intel Xeon).", "Together these used 15 vCPU-hours.", "These runs were for 4 cuts of its faces together."]}}